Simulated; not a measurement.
{"formula": "RaGa2Br6", "space_group": "R3", "property": "relaxed structure and formation energy", "method": {"name": "r²SCAN+rVV10", "program": "dft", "known_error": "On layered crystals in our tests, it missed measured formation enthalpies by 0.08 eV per atom and volumes by 1.9% on average."}, "notes": ["A learned potential took the relaxation's first steps, and DFT finished it. No distortion of lower symmetry was looked for, except any that an order of spins or orbitals brings, so the crystal may be unstable against one.", "The values with spin–orbit coupling rest on a further run, with no atom moved. All the others leave it out.", "The hull is built from a list of measured and predicted phases of these elements, in the same method. Most of those were relaxed by a learned potential and then loosely by DFT, which in a few left the potential's cell as it was.", "A label such as Ga1 counts that element's sites, in the structure's order.", "The formation energy is relative to bcc Ra, α-Ga and solid Br₂.", "Our list of phases has no other structure of this formula, so none was compared.", "Nearly all the compounds of Ra from which the hull is built are copies of like elements' compounds, so a missing competing phase is likelier than usual.", "Radium has no stable isotope, so this crystal is radioactive.", "The gap of a halide in r²SCAN+rVV10 is typically 25 to 35% too narrow, by our tests."], "values": {"formation_energy_eV_per_atom": -1.361, "energy_above_hull_meV_per_atom": 35, "cohesive_energy_eV_per_atom": 3.21, "band_gap_eV": 3.59, "gap_is_direct": true, "least_direct_gap_eV": 3.59, "density_g_per_cm3": 4.32, "volume_Å3_per_atom": 36.1, "magnetic_order": "none", "formation_energy_with_spin_orbit_eV_per_atom": -1.357, "band_gap_with_spin_orbit_eV": 3.56, "least_direct_gap_with_spin_orbit_eV": 3.56, "dimensions_of_bonding": 2, "is_polar": true, "nearest_neighbours_Å": {"Ga–Br": 2.39, "Ra–Br": 3.34}, "neighbours": {"Ra": "6 Br at 3.34 Å [RaBr₆ octahedron, angles 82 to 97°]", "Ga1": "3 Br at 2.39 Å and 1 Ga at 2.41 Å [GaBr₃, with angles of 106°]", "Ga2": "3 Br at 2.39 Å and 1 Ga at 2.41 Å [GaBr₃, with angles of 107°]", "Br1": "1 Ga at 2.39 Å and 1 Ra at 3.34 Å", "Br2": "1 Ga at 2.39 Å and 1 Ra at 3.34 Å"}, "lowest_mixture_of_other_formulas": [{"formula": "GaBr2", "space_group": "C2/m", "share_of_atoms": 0.667, "formation_energy_eV_per_atom": -0.838, "structure_is_from": "Alexandria"}, {"formula": "RaBr2", "space_group": "Pnma", "share_of_atoms": 0.333, "formation_energy_eV_per_atom": -2.511, "structure_is_by_analogy": true}], "energy_above_that_mixture_meV_per_atom": 35}, "structure": {"cell": {"a": 7.129, "c": 22.142}, "sites": [["Ra", "3a", 0, 0, 0], ["Ga", "3a", 0, 0, 0.2756], ["Ga", "3a", 0, 0, 0.3844], ["Br", "9b", 0.0059, 0.3755, 0.0917], ["Br", "9b", 0.0174, 0.655, 0.9012]], "relaxed_in": "r²SCAN+rVV10", "before_relaxation": {"source": "a guess, made by putting other elements into another crystal's structure, with its cell estimated from like compounds, by learned potentials and a fit to DFT's volumes", "space_group": "R3", "cell": {"a": 7.173, "c": 22.703}, "sites": [["Ra", "3a", 0, 0, 0], ["Ga", "3a", 0, 0, 0.2728], ["Ga", "3a", 0, 0, 0.3784], ["Br", "9b", 0.008, 0.3815, 0.0875], ["Br", "9b", 0.0311, 0.6781, 0.8979]]}}, "notes_on_the_results": {"notes": ["Through its 6 Br, Ra shares corners with 6 Ga. Through its 3 Br, each Ga shares corners with 3 Ra.", "The strongest bonds, judged by their lengths, form layers, and the shortest contact between those is Br–Br at 3.89 Å.", "The relaxed crystal is itself among the listed phases, one built by analogy with a form of BaGa₂Br₆.", "No moments survive from a start with parallel spins.", "The band gap is direct, at the zone-boundary point k = (0, 0, 1.5). The valence bands are as high at a point near k = (0.13, 0.12, 1.5), to within 0.01 eV. Here k is in the reciprocal axes of the conventional cell."]}, "run_times": {"relaxation_and_ground_state": ["The learned potential PET-MAD, first guess at the structure, which DFT may not use (9 atoms): 11 s on 4 vCPUs (Intel Xeon).", "r²SCAN+rVV10 single point, 2 runs (9 atoms): 88 s (25 k-points) and 2.0 min (32 k-points, spin-polarised) on 4 vCPUs (Intel Xeon).", "r²SCAN+rVV10 relaxation (9 atoms, 32 k-points, 10 steps): 7.6 min on 4 vCPUs (Intel Xeon).", "r²SCAN+rVV10 relaxation (9 atoms, 128 k-points, 2 steps): 43 s on 16 vCPUs (Intel Xeon).", "r²SCAN+rVV10 single point with band energies (9 atoms, 32 k-points, bands at 51 k-points): 13 s on 16 vCPUs (AMD EPYC).", "r²SCAN+rVV10 single point with band energies (9 atoms, 32 k-points, bands at 19 k-points): 1.7 min on 4 vCPUs (Intel Xeon).", "r²SCAN+rVV10+SOC single point with band energies (9 atoms, 25 k-points, bands at 9 k-points): 41 s on 16 vCPUs (Intel Xeon).", "Together these used 78 vCPU-minutes."]}}